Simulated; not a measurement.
{"formula": "Fe5B3", "space_group": "I4/mcm", "property": "magnetocrystalline anisotropy and orbital moments", "method": {"name": "r²SCAN with spin–orbit coupling, in the projected form, by second variation, summed by tetrahedra, without the spins' canting", "program": "dft", "known_error": "On 20 ferromagnetic metals in our tests, given their measured structures and orders, it had the measured easy direction for 16 and the anisotropy constant within a factor of two for 10, but another order can reverse its sign. r²SCAN has no unique form for spins that can tilt. On 60 random magnets with small cells, in the DFT code but with smearing, older PAW data and coarser k-meshes, the spin–orbit part in its multicollinear form, which we trust less, differed from the projected form's by a median of 21%, and had the other sign for 6."}, "notes": ["The anisotropy is for 0 K, and includes the dipolar energy. We haven't tested the orbital moments against measurements.", "An element's sites are numbered as they come in the structure.", "The remaining notes are on the crystal's structure and ground state.", "r²SCAN puts the magnetic metals Cr, Fe and Co too low in energy beside many of their compounds, so one that has been made can seem unstable, most of all where that element is among its competing phases.", "r²SCAN can give a metal moments that are too large, or that the real one lacks, and can choose the wrong order."], "structure": {"cell": {"a": 5.377, "c": 9.922}, "sites": [["Fe", "4c", 0, 0, 0], ["Fe", "16l", 0.1705, 0.6705, 0.1466], ["B", "4a", 0, 0, 0.25], ["B", "8h", 0.3819, 0.8819, 0]], "relaxed_in": "r²SCAN", "starting_structure": "a calculated one, made by putting other elements into a structure from the Materials Project or the Crystallography Open Database and relaxing it with the learned potential PET-OMat"}, "values": {"anisotropy_constant_MJ_per_m3": -0.2, "anisotropy_energy_meV_per_magnetic_atom": -0.018, "easy_plane_at_right_angles_to": "c", "direction_is_clear_of_the_k_point_error": true, "field_that_turns_it_out_of_the_plane_T": 0.26, "spin_magnetisation_T": 1.86, "orbital_moments_μB": {"spins along c": {"Fe1": 0.043, "Fe2": 0.047, "B1": -0.003, "B2": -0.002}, "spins along a": {"Fe1": 0.043, "Fe2": 0.043, "B1": -0.002, "B2": -0.003}}}, "ground_state": {"method": "r²SCAN", "program": "dft", "energy_above_hull_meV_per_atom": 12, "magnetic_order": "ferromagnetic"}, "notes_on_the_results": {"notes": ["Spin–orbit coupling is added to the collinear state by second variation. In r²SCAN the spin moments within atomic spheres are Fe1 2.42, Fe2 2.38, B1 −0.17, B2 −0.11 μB.", "The spins lie in the plane at right angles to c. Along c they cost 0.0176 meV per magnetic atom more, so K = −0.196 MJ/m³, to within about 0.016 from the k-points and how they are summed.", "In meV per magnetic atom, the energy along a less that along c is made of −0.0183 from spin–orbit coupling in second variation with smearing, −0.0026 from removing the smearing and +0.0034 from the dipolar fields between the atoms (without a sample's shape). Half the change in each element's spin–orbit energy is Fe −0.0179, B −0.0001. That splits what two elements cause together equally between them, and would add up to the first part if second order were exact.", "Orbital moments are means over a site's atoms, projected on orthogonalised (Löwdin) atomic orbitals, in second variation, and positive where parallel to the atom's spin.", "As a magnet it has no easy axis, and so no magnetic hardness.", "The dipolar part is summed over the spin density of the run without spin–orbit coupling. It leaves out each atom's field on itself, taking an atom to be all the points that lie nearest to it.", "In its projected form, r²SCAN sees the spin density only along the direction that is being tested, so a tilt of the spins away from that direction has no exchange field. Symmetry lets the spins cant when they lie along some of these directions. The projected form leaves out the energy of that canting, which can exceed the whole anisotropy, and reverse its sign.", "The finest k-mesh has 1,960 points. The directions' energies are summed on it by tetrahedra, which have no smearing but converge more slowly with the k-mesh. The density, the spin and orbital moments and the elements' shares have a Gaussian smearing of 0.1 eV. The PAW data and the cutoff, of 561 eV, are the defaults of the DFT code."]}, "run_times": {"this_property": ["r²SCAN single point (16 atoms, 245 k-points, spin-polarised): 32 s on 4 vCPUs (Intel Xeon).", "NumPy and SciPy, dipolar sum over the spin density: 12 s on 4 vCPUs (Intel Xeon).", "r²SCAN single point with force-theorem magnetic anisotropy, continued from the converged state (16 atoms, 245 k-points, 1,960-point k-mesh for the non-self-consistent bands, spin-polarised): 6.6 min on 4 vCPUs (Intel Xeon).", "Together these used 29 vCPU-minutes."]}}